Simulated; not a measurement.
{"fragment": "CH3C(C)CH3", "formula": "C4H6", "face": "Mo(110)", "about": "Part of a network of reactions for the thermal atomic layer deposition of Mo on itself. The slab was cut from the crystal at rev-vdW-DF2's lattice (a = 3.149 Å), and is 6.7 Å thick, with its lowest 50% of atoms held. In rev-vdW-DF2's tests of this slab with Cl, CO and an adatom, a finer k-mesh than the energies' moved an energy of adsorption by up to 0.03 eV (1.5%), a wider cell (where the site was the same) by 0.02 eV (0.8%), and more held layers by 0.02 eV (0.9%), where the percentages are of those energies' mean size. ", "method": "Plane-wave PAW DFT. rev-vdW-DF2 made the structures and vibrations, from starts that learned potentials proposed, and r²SCAN+rVV10, optB88-vdW and RPBE are single points on those structures. optB88-vdW is close kin to rev-vdW-DF2, so their agreement shows little, and RPBE has no dispersion, so it binds large fragments too weakly. A star marks what is adsorbed. Each fragment is alone in its cell on a clean face, where a film that grows is crowded and rough. Energies are electronic, with no zero-point energy unless they say so. The slab is Mo64, with its lowest 32 atoms held, in a cell of 1.12 nm² by 25 Å, with a dipole correction. Its k-mesh is 2×2 shifted for structures and 3×3 for energies, which are extrapolated from a Gaussian smearing of 0.2 eV. Each energy had a search for lower electronic states. rev-vdW-DF2's also tested for a magnet, and the other methods have spin only where it found one. Free molecules and solids were relaxed in rev-vdW-DF2 too, in cells and meshes of their own, and each method has one cutoff for them and the slab. Atoms count as bonded within 1.22 times the sum of their covalent radii plus 0.1 Å, and hollows of different stacking aren't told apart. Wavenumbers are with the slab held still, so by the reduced mass the stretch of a bond to one of its atoms is too low, by up to about half where that atom is much the lighter.", "search": "The learned potential PET-MAD relaxed 112 starts, which were made by docking it at random sites. It then tried 64 changes to the lowest. Another learned potential relaxed 144 more starts. DFT relaxed 5 of the proposed structures.", "known_errors": ["Against 9 binding energies of H, O and small molecules on Ru, Rh and Ir, derived from measurements, the mean absolute error was 0.33 eV (29% of the mean size) in rev-vdW-DF2, 0.49 (43%) in r²SCAN+rVV10, 0.33 (29%) in optB88-vdW and 0.29 (25%) in RPBE. In rev-vdW-DF2, all of them were too strong. RPBE's error is mostly that of NH₃ and two alkanes, which it binds too weakly or not at all. In rev-vdW-DF2, 7 differences between them of over 0.2 eV (0.61 on average) were 25% off, and 100% had the right sign. So rev-vdW-DF2 missed our pass mark (0.2 eV and 25%, with differences under 50% off and 85% right in sign). Trends between faces are barely tested. No measured case had a halogen, a precursor or a large ligand, or was on Mo or a compound.", "A random 75 early fragments were searched again, about three times as hard and from another seed. In rev-vdW-DF2 that found a state over 0.1 eV lower (3% of a mean formation energy) in 6 of them, by at most 0.8 eV. The larger ones among them had had about 50 to 65 starts on PET-MAD, where later ones have 112."], "formation_energy_eV": {"reaction": "4 CH4(g) → CH3C(C)CH3* + 5 H2(g)", "rev-vdW-DF2": 2.27, "r²SCAN+rVV10": 2.57, "optB88-vdW": 2.27, "RPBE": 3.58, "range": "1.31 eV, 49% of their mean size (0.30 eV without RPBE)", "signs": "agree"}, "in_rev-vdW-DF2": {"bonded": "C to 3 Mo; C to 1 Mo", "bonds_to_the_slab_Å": {"C1–Mo(s)": [2.09, 2.17, 2.2], "C2–Mo(s)": [2.48]}, "own_bonds_Å": {"C1–C2": 1.4, "C2–C3": 1.51, "C2–C7": 1.51}, "bader_charge_e": -0.91, "bader_charges_e": {"C1": -0.84, "C2": -0.1, "C3": 0.02, "C7": 0.02}, "work_function_eV": {"clean": 4.84, "with_it": 4.42}, "d_band_centre_of_the_bonded_atoms_when_clean_eV": -0.21, "largest_move_of_a_slab_atom_Å": 0.09, "wavenumbers_cm-1": "64 91 116 162 206 220 245 354 410 483 505 810 909 940 1010 1025 1146 1336 1337 1354 1373 1413 1421 1444 2776 2888 2904 2963 2992 3002", "poses_and_their_eV_above_it_on_the_structures_mesh": [["C to 3 Mo; C to 1 Mo", 0.0], ["C to 3 Mo; C to 1 Mo", 0.15]], "structure_Å": "C1 0.00 0.00 1.38; C2 0.90 0.38 2.39; C3 0.65 1.58 3.28; H4 1.59 2.10 3.54; H5 -0.03 2.30 2.81; H6 0.19 1.24 4.22; C7 1.83 -0.63 3.02; H8 2.80 -0.19 3.29; H9 1.37 -1.05 3.94; H10 2.01 -1.52 2.37; Mo(s) -0.48 -1.53 0.05; Mo(s) -1.42 1.05 0.07; Mo(s) 1.36 1.04 0.05"}, "run_times": ["a search for a fragment's poses with the learned potential PET-MAD (74 atoms): 371 s on 16 vCPUs (AMD EPYC).", "relaxations with a learned potential, and not DFT (74 atoms): 22 s on one shared H100.", "rev-vdW-DF2 relaxation of a slab, 6 runs (64 to 74 atoms): 29 to 221 s each on 16 vCPUs (AMD EPYC).", "rev-vdW-DF2 single point on a slab, with a search for lower electronic states, 3 runs (64 to 74 atoms): 20 to 304 s each on 16 vCPUs (AMD EPYC).", "r²SCAN+rVV10 single point on a slab, with a search for lower electronic states, 2 runs (64 to 74 atoms): 166 to 191 s each on 16 vCPUs (AMD EPYC).", "optB88-vdW single point on a slab, with a search for lower electronic states, 2 runs (64 to 74 atoms): 41 to 74 s each on 16 vCPUs (AMD EPYC).", "RPBE single point on a slab, with a search for lower electronic states, 2 runs (64 to 74 atoms): 45 to 61 s each on 16 vCPUs (AMD EPYC).", "rev-vdW-DF2 force constants of an adsorbate by finite differences in the DFT code, 2 runs (74 atoms): 543 to 604 s each on 16 vCPUs (AMD EPYC)."]}